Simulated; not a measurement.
{"formula": "La6PdAu2N", "space_group": "P2_1/c", "property": "electric field gradients and quadrupole couplings", "method": {"name": "r²SCAN", "program": "dft", "known_error": "These runs use the DFT code's usual PAW data, as the ground state did."}, "notes": ["The gradients are for atoms at rest. Vzz is the tensor's principal value of largest size. A coupling is the size of eQVzz/h, for the isotope's tabulated quadrupole moment Q (Stone, IAEA, INDC(NDS)-0833, 2021). A site's number counts its element's sites in the structure's order.", "Spin–orbit coupling is left out, which can move the gradients at and beside Au. In our tests it moved some heavy elements' by next to nothing, and Bi's in Bi₂Se₃ by over half.", "At La1, La2, La3 and N, a coarser mesh of k-points may change the gradient by up to a quarter, or by 0.04 × 10²¹ V/m² where it is small.", "The gradients are those of the magnetic state, whose order, uneven filling of the orbitals or slight distortion can give a site a gradient or an asymmetry that the structure's symmetry forbids. Where it makes a site's atoms differ, the largest is given. An NQR line leaves out the hyperfine field of that order, which would split it."], "caution": "Some of these results are doubtful; see the notes after them.", "values": {"sites": {"La1": {"Vzz_1e21_V_per_m2": -12.4, "asymmetry": 0.87, "isotope": "139La", "quadrupole_coupling_size_MHz": 62.0, "highest_NQR_line_MHz": 12.2}, "La2": {"Vzz_1e21_V_per_m2": -13.2, "asymmetry": 0.08, "isotope": "139La", "quadrupole_coupling_size_MHz": 65.6, "highest_NQR_line_MHz": 14.0}, "La3": {"Vzz_1e21_V_per_m2": -15.2, "asymmetry": 0.54, "isotope": "139La", "quadrupole_coupling_size_MHz": 75.5, "highest_NQR_line_MHz": 15.7}, "Pd": {"Vzz_1e21_V_per_m2": null}, "Au": {"Vzz_1e21_V_per_m2": 16.4, "asymmetry": 0.84, "Vzz_axis": "at 58° to its shortest bond (to La)", "isotope": "197Au", "quadrupole_coupling_size_MHz": 217, "highest_NQR_line_MHz": 121}, "N": {"Vzz_1e21_V_per_m2": 1.16, "asymmetry": 0.17, "isotope": "14N", "quadrupole_coupling_size_MHz": 0.572, "highest_NQR_line_MHz": 0.454}}}, "structure": {"cell": {"a": 6.944, "b": 7.649, "c": 12.564, "beta": 121.69}, "sites": [["La", "4e", 0.1359, 0.0333, 0.2688], ["La", "4e", 0.2571, 0.669, 0.0634], ["La", "4e", 0.3958, 0.2114, 0.0603], ["Pd", "2a", 0, 0, 0], ["Au", "4e", 0.3187, 0.0973, 0.7652], ["N", "2d", 0.5, 0, 0.5]], "relaxed_in": "r²SCAN", "starting_structure": "a calculated one from the Alexandria database"}, "ground_state": {"method": "r²SCAN", "program": "dft", "energy_above_hull_meV_per_atom": 59, "magnetic_order": "ferromagnetic", "kind_of_order_is_decided_in_this_method": false}, "notes_on_the_results": {"notes": ["In 10²¹ V/m², Vzz comes out as −4.1 (asymmetry 0.53) at Pd. That isn't given as a value, since it's what is left of large parts that cancel, on which our codes have disagreed.", "By Löwdin's projections in the DFT code, Au's d orbitals hold 9.54 electrons, and dxy + dx²−y² − (dxz + dyz)/2 − dz² is +0.01, with z along the axis of Vzz. These counts move charge from anions to cations, so they compare only between sites with like neighbours, and to about 0.03 electron. A positive imbalance makes Vzz more positive, but uneven p orbitals, which aren't counted, often outweigh it.", "The gradient at Au is less sure than the known error says. Those of linear gold(I) were 11 to 38% too small, and those of square-planar gold(III) up to 1.9 mm/s off, most of all where the measured one is near zero.", "Where the asymmetry is near 1, Vzz's sign and axis say little.", "The remaining notes are on the crystal's structure and ground state.", "The magnetic order is undecided, since the lowest states are too close to rank with confidence. DFT often gives a metal weak moments that the real one lacks, so this one's may not be real."]}, "run_times": {"this_property": ["r²SCAN single point with electric field gradients (20 atoms, 336 k-points, spin-polarised): 8.8 min on 16 vCPUs (Intel Xeon).", "r²SCAN single point with electric field gradients on a coarser k-mesh as a check (20 atoms, 168 k-points, spin-polarised): 3.2 min on 16 vCPUs (Intel Xeon).", "r²SCAN single point (20 atoms, 168 k-points, spin-polarised): 4.0 min on 16 vCPUs (Intel Xeon).", "Together these used 4.3 vCPU-hours."]}}